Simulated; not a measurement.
{"formula": "Sr2LuUO6", "space_group": "Fm-3m", "property": "magnetic ground state among collinear orders", "method": {"name": "r²SCAN+U (U = 1 eV on uranium)", "program": "dft", "known_error": "On oxides and halides of Ce and uranium we have tested it on only two measured magnets, which are too few to give its error."}, "notes": ["The moments are spins alone, and a site's is that within a sphere whose radius is about 0.4 of its atom's shortest bond.", "The values with spin–orbit coupling rest on a further run, with no atom moved and the spins started along c. All the others leave it out. A small change in an actinide's spin doesn't show that the coupling matters little.", "The moments on uranium are the spins alone, without the orbital moment, which opposes the spin and is usually as large or larger. The real moments on uranium, and their order, may be quite different, or they may vanish.", "In our tests on UO₂, CeO₂ and CeF₃, the gap in r²SCAN+U was about 1 to 3 eV too narrow (against the measured gaps in Chen and Kaltsoyannis, J. Phys. Chem. C 126, 11426, 2022; Lukens et al., Chemical Science, 2023; and Itoh et al., Journal of Luminescence, 2009).", "With spin–orbit coupling a gap in r²SCAN+U is usually too narrow, so it needn't be nearer the real one than the gap without."], "caution": "Some of these results are doubtful; see the notes after them.", "values": {"magnetic_order": "antiferromagnetic", "kind_of_order_is_decided_in_this_method": true, "net_moment_μB_per_formula_unit": 0.0, "site_moments_μB": {"U": [0.87, -0.87]}, "with_spin_orbit": {"sizes_of_spin_moments_μB": {"U": 0.82}}, "without_it_on_the_same_k_points": {"sizes_of_spin_moments_μB": {"U": 0.87}}, "list_of_orders": [{"order": "the ground state's order (spins opposed in half of the U–U pairs at 6.06 Å)", "energy_meV_per_magnetic_atom": -0.7}, {"order": "parallel spins", "energy_meV_per_magnetic_atom": 0}, {"order": "spins opposed in 2/3 of the U–U pairs at 6.06 Å", "energy_meV_per_magnetic_atom": 0.1}, {"order": "no moments", "energy_meV_per_magnetic_atom": 845}]}, "structure": {"cell": {"a": 8.57}, "sites": [["Sr", "8c", 0.25, 0.25, 0.25], ["Lu", "4a", 0, 0, 0], ["U", "4b", 0.5, 0.5, 0.5], ["O", "24e", 0.2518, 0, 0]], "relaxed_in": "r²SCAN+U (U = 1 eV on uranium)", "starting_structure": "a calculated one from the Alexandria database"}, "ground_state": {"method": "r²SCAN+U", "program": "dft", "energy_above_hull_meV_per_atom": 82}, "notes_on_the_results": {"notes": ["By their coarse meshes of k-points, the list's energies can be several meV off.", "The lowest orders that were compared lie within 1 meV per magnetic atom of each other, so in this method the crystal would order only below about 10 K, if at all, unless other pairs of spins couple more strongly.", "Spins are opposed in half of the U–U pairs at 6.06 Å and in all at 8.57 Å. The spins form alternating (111) layers, 4.9 Å apart. With its spins parallel, the net moment is 1.00 μB per formula unit, which counts the spin outside the spheres too.", "This is the lowest state found from four collinear starts. The list's distances and energies, per U, are from rougher runs with fewer k-points, on the structure relaxed from parallel spins. With the full k-points, and relaxed only where that promised a gain, this state lies 0.7 meV per U below parallel spins. Relaxing this order promised next to no gain, so its structure is the one to which the parallel start relaxed. In the list, the state at +845 is a metal.", "The electrons with a U may settle in several states, and this is the lowest that a search found in this cell."]}}